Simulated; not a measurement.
{"material": "amorphous Ta₈₈La₁₂ oxide", "nominal_atomic_percent": {"La": 3.55, "O": 70.41, "Ta": 26.04}, "how_its_cells_were_made": "The learned potential PET-MAD-S 1.6 cooled 6 melts of about 101 atoms (starting temperature 4000 to 4500 K) at 89 to 98 K/ps, with its pressure corrected to DFT's, to 45% of their starting temperature, and then to 300 K in a few ps. VASP, in r²SCAN+rVV10 without spin, then relaxed each glass's atoms and volume at 0 K. Springs kept the hot anions from pairing. So fast a quench leaves more disorder than a real glass has, and the composition may really crystallise or unmix.", "cells": 6, "density": {"method": "The volume that VASP's r²SCAN+rVV10 gave after the learned potential's quench.", "known_error": "It was 4% from the measured density (root mean square) in 45 oxide glasses and dense films.", "g_per_cm3": 7.33}, "thermal_conductivity": {"method": "Calculated by the harmonic theory of Allen and Feldman, in r²SCAN+rVV10 without spin, by our plane-wave PAW DFT code. That relaxed each cell's atoms again at its volume, to 0.003 eV/Å, and found its force constants by perturbation theory, at 500 eV and Γ. They were interpolated to 4×4×4 wavevectors, with the long-ranged forces of the Born charges. A mode's diffusivity sums its couplings to the others by the heat flux, and we gave that sum's delta function a Gaussian's standard deviation of 1 to 1.1 meV, which is four spacings of the lower half of the modes. The modes have Bose–Einstein statistics, and the structure is frozen at every temperature. Anharmonicity, the long free paths of sound waves, any electrons' heat and a film's interfaces are left out.", "known_error": "It usually reads low, and it failed its check on films. For about 55 bulk oxide glasses at room temperature, it gave a median 0.8 of the measured value, and 0.65 to 1.1 for eight in ten. About a quarter of those were measured as diffusivities, which we multiplied by our own heat capacities. For 19 oxide and nitride films the median was 0.8 too, but that range was 0.5 to 1.6, and it predicted the changes between one laboratory's films no better than assuming none. In–Zn and In–Ga–Zn oxides read 0.45 to 0.75, and no oxide of Hf or Zr could be checked. Other temperatures are nearly unchecked, and the cold values can be much lower still, as Si₃N₄'s was at 100 K.", "numerical_tests": "In tests on three to fourteen oxide cells each, other k-points, a higher cutoff or HSE06 moved the value at 300 K by under 2%. Twice the atoms moved Al₂O₃'s by 2%, and SiO₂'s by −1 ± 8%. VASP's force constants, with our own sum, agreed within 3% in two cells.", "cautions": ["Some of these results are doubtful; see the notes after them."], "at_300_k_w_per_m_k": 0.65, "its_standard_error_over_the_cells": 0.009, "by_cell_at_300_k_w_per_m_k": {"1": 0.65, "2": 0.615, "3": 0.663, "4": 0.642, "5": 0.684, "6": 0.643}, "thermal_diffusivity_at_300_k_mm2_per_s": 0.301, "by_temperature_w_per_m_k": {"100 K": 0.352, "150 K": 0.466, "200 K": 0.547, "250 K": 0.606, "300 K": 0.65, "400 K": 0.707, "500 K": 0.74, "600 K": 0.761}, "notes_on_the_results": {"cautions": ["In cell 2, some interpolated modes away from Γ are imaginary, and are left out."]}}, "minimum_thermal_conductivity": {"method": "Cahill and Pohl's formula, for comparison, with the speeds of sound from Voigt's averages of VASP's r²SCAN+rVV10 elastic constants. For those a learned potential proposed how the ions follow a strain.", "known_error": "For about 75 oxides and nitrides, the value at 300 K was a median 1.0 times the measured one, and 0.7 to 1.6 for eight in ten. Such cells' Young's moduli average about a fifth under the measured ones, so the speeds are probably a tenth low.", "longitudinal_and_transverse_speeds_km_per_s": [3.85, 2.12], "at_300_k_w_per_m_k": 0.71, "at_high_temperature_w_per_m_k": 0.76}, "thermodynamics": {"method": "Our harmonic sums over the same r²SCAN+rVV10 modes of our DFT code, at constant volume.", "known_error": "They weren't checked against measurements. They leave out anharmonicity, expansion, the glass transition and the configurational entropy.", "heat_capacity_j_per_g_k": {"100 K": 0.132, "150 K": 0.191, "200 K": 0.235, "250 K": 0.269, "300 K": 0.294, "400 K": 0.328, "500 K": 0.348, "600 K": 0.36}, "vibrational_entropy_at_300_k_j_per_k_and_mole_of_atoms": 21.1, "zero_point_energy_mev_per_atom": 69.8}, "vibrations": {"method": "Our sums over the same harmonic r²SCAN+rVV10 modes and Allen–Feldman diffusivities of our DFT code, with the cells pooled. A participation ratio is 1 where all atoms share a mode's energy equally.", "known_error": "They weren't checked against measurements. In four cells of various glasses, VASP's wavenumbers agreed within about 5 cm⁻¹ (root mean square). So small a cell describes the lowest band poorly, and overstates a localised mode's participation ratio.", "columns": ["per cent of the modes", "their mean diffusivity in mm²/s", "per cent of the conductivity at 300 K", "their mean participation ratio at Γ", "per cent of the infrared intensity at Γ, by the Born charges of every cell"], "by_wavenumber_per_cm": {"0 to 100": [12.3, 0.486, 26.3, 0.25, 0.9], "100 to 200": [18.4, 0.316, 24.8, 0.34, 4.7], "200 to 300": [16.1, 0.273, 17.3, 0.38, 13.5], "300 to 400": [13.9, 0.282, 13.9, 0.34, 14.7], "400 to 500": [11.4, 0.19, 6.7, 0.23, 10.2], "500 to 600": [6.7, 0.171, 2.9, 0.15, 15.7], "600 to 700": [8.1, 0.229, 3.9, 0.18, 22.9], "700 to 800": [4.5, 0.229, 1.8, 0.18, 11.2], "800 to 900": [4.5, 0.318, 1.8, 0.2, 4.1], "900 to 1000": [3.8, 0.148, 0.6, 0.12, 2.0], "1000 to 1100": [0.3, 0.013, 0.0, 0.06, 0.1]}}, "dielectric_response": {"method": "Perturbation theory in r²SCAN+rVV10 by our DFT code, on a shifted 2×2×2 mesh, with the ions' part from the harmonic modes at Γ. One soft mode can dominate that part in a cell, so these are medians over every cell.", "known_error": "These weren't themselves checked against measurements. In 356 oxide cells both constants were a median 2% above those of a method in VASP, whose static constant erred by about 25% against measured oxides. That one was 1.6 to 1.8 times too high for five of nine films with much La or Zr, and only 0.4 to 0.6 of the four highest measured constants, those of Nb₂O₅, SrTa₂O₆, LaLuO₃ and a bismuth borate.", "electronic_dielectric_constant": 4.19, "static_dielectric_constant": 19.3, "mean_born_charges_e": {"La": 4.5, "O": -2.46, "Ta": 6.06}}, "run_times": ["r²SCAN+rVV10 relaxation, perturbation theory with a field and Allen–Feldman sums in our DFT code, 6 runs (101 to 102 atoms): 607 to 860 s each on 16 vCPUs (AMD EPYC)."]}